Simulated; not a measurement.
{"material": "amorphous SiO₂/largely crystalline HfO₂ with an oxide layer of 75% Gd and 25% Be", "family": "dipole layers between amorphous silica and largely crystalline hafnia", "design": {"dopant": "Be", "codopant": "Gd", "share": 75}, "added_cations_1e14_per_cm2": {"Be": 1.81, "Gd": 5.44}, "method": "Learned potentials made this structure. NEP89 quenched the two films, and PET-MAD relaxed them, and then, with every mass set to 25 u, melted the middle of the stack at 5000 K, held it at 3200 K for 4.5 ps, cooled it to 1400 K in 9 ps and then to 100 K, and relaxed it. r²SCAN in VASP at 420 eV (PAW, Γ point, dipole correction) then relaxed it for up to 12 steps, towards 0.12 eV/Å. Atoms tagged 0 stayed where the potentials put them, and those tagged 2 moved as one body. A threshold shift is the vacuum step of a blank, which is the same stack with a layer of HfO₂, less this stack's. The learned potential is poor for open 4f shells, so it melted Y in place of Gd, and only the DFT relaxation tells the two apart. There Gd is trivalent, with its 4f electrons held in the core, so their levels are left out of the gap. Our DFT code has no PAW file of Eu, Gd or Yb with 4f in the core, so VASP calculated these cells. The undoped ones are our DFT code's.", "check_against_measurements": "This method missed its check: for six elements, differences between mean shifts were 0.32 V off, where 0.25 was allowed and predicting no change gives 0.44. That supports a large change's direction, and not its size. The other quantities are unchecked. No measured shift was compared for Be. Measured with Gd alone, in other stacks: about −0.35 V from a cap of unknown dose, though +0.11 V without the gate's silicon overlayer (Caraveo-Frescas et al., Applied Physics Letters, 2012).", "limits": "There is no silicon channel, gate metal or fixed charge, and the layer was put at the interface by hand. The potentials have no explicit long-range electrostatics. PET-MAD's energies favour large dipoles more than r²SCAN's do, so it probably exaggerates differences between layers. The slab's free faces can set its gap. The melt's height is fixed by an assumed volume for each oxide, which the added thickness mostly repeats.", "note": "This is one small glass. Its step scatters from glass to glass by 0.6 to 1.2 V, depending on the layer, so only the mean of many is a prediction. A state's shares are of its weight inside VASP's PAW spheres, and another division would give other shares.", "zero_of_the_shifts": "The blank only adds HfO₂ to HfO₂, which should shift nothing, yet its vacuum step lies 0.26 ± 0.05 V from that of the stack with no layer, for an unknown cause. So the zero of these shifts is unsure by about that much, and those from the blank were mostly more negative than the measured ones.", "threshold_shift_of_all_cells_V": {"mean": -0.339, "standard_error": 0.062, "cells": 125, "mean_from_the_stack_with_no_layer": -0.072}, "r2SCAN": {"vacuum_step_hafnia_less_silica_eV": -0.442, "slab_gap_eV": 4.343, "highest_filled_state_shares": {"O": 0.92, "Si": 0.0, "Hf": 0.07, "Gd": 0.01, "Be": 0.0}, "lowest_empty_state_shares": {"O": 0.13, "Si": 0.0, "Hf": 0.79, "Gd": 0.07, "Be": 0.0}, "threshold_shift_V": -1.38, "largest_force_left_eV_per_angstrom": 0.177, "dopants": {"Be": {"effective_coordination_number": 3.44, "oxygen_bond_angstrom": 1.592, "share_of_its_oxygens_on_Si": 0.43, "share_of_its_oxygens_on_Hf": 0.86}, "Gd": {"effective_coordination_number": 5.46, "oxygen_bond_angstrom": 2.294, "share_of_its_oxygens_on_Si": 0.43, "share_of_its_oxygens_on_Hf": 0.71}}, "Si_O_Si_bridges": 41, "oxygens_on_one_Si": 14, "O_O_bonds": 0}, "structure_from_the_learned_potentials": {"cell_angstrom": [10.5, 10.5, 29.0], "elements": "O O Si O O O O O O Si Si Si Si O O Si O Si O O O Si Si O O Si O O Si O O O O Si O Si Si O O Si O O O O O O O O Si O O O Si O O O O Si Si Si Si O Si Si O O O O O Si O O Hf O O Hf O Hf Hf O O O Hf Hf O O Hf O Hf O Hf O O O Hf O Hf O O O O O Hf O O O O O O O O O O O O O O O O Hf O O Hf Hf O O O Hf O O Hf Hf O O O Hf O O Hf Hf O Hf Hf Hf O O O O Gd O O Gd Be Gd O O O Gd Be O Gd Gd O", "tags": "1100100101001000111011101110101010011110011010010110010101100001001110102121212121212111222222121111122122221112111121111112112222112222122121221111111111111111111", "positions_angstrom": [[3.957, 1.144, 15.39], [4.295, 8.559, 10.071], [0.344, 5.976, 6.393], [9.718, 9.804, 5.582], [4.016, 3.929, 10.752], [4.152, 6.838, 8.08], [7.251, 0.693, 5.466], [7.792, 5.622, 9.283], [0.529, 8.757, 7.7], [6.73, 1.083, 10.984], [0.458, 9.596, 9.072], [3.5, 6.407, 6.653], [5.305, 6.89, 15.143], [6.832, 5.11, 6.943], [0.654, 3.058, 8.125], [5.507, 4.121, 6.811], [6.919, 10.346, 9.95], [9.955, 9.187, 11.729], [7.891, 6.475, 11.719], [6.113, 8.684, 8.086], [2.886, 2.179, 9.256], [7.846, 5.157, 10.811], [8.945, 7.222, 12.646], [4.323, 5.068, 6.196], [0.073, 10.348, 12.619], [3.031, 8.996, 11.022], [4.647, 5.942, 12.303], [5.189, 3.599, 8.32], [1.232, 2.044, 9.215], [5.562, 2.706, 5.94], [6.321, 8.086, 14.782], [8.28, 10.356, 7.669], [5.408, 1.875, 10.373], [6.818, 10.139, 8.352], [4.544, 0.043, 5.55], [4.376, 2.865, 9.561], [5.044, 4.447, 11.898], [6.385, 0.686, 12.52], [9.716, 9.43, 10.139], [5.759, 1.071, 6.103], [3.595, 9.379, 7.7], [3.845, 7.049, 14.478], [6.538, 4.353, 11.28], [9.48, 6.137, 7.323], [5.028, 3.46, 13.223], [8.721, 3.647, 7.673], [3.735, 7.748, 5.691], [1.71, 9.14, 10.048], [0.486, 8.895, 6.066], [0.441, 2.357, 10.602], [10.388, 7.601, 11.952], [1.92, 6.02, 6.871], [4.563, 8.34, 8.504], [8.193, 1.864, 10.937], [1.916, 9.595, 5.621], [2.187, 5.432, 13.248], [0.292, 7.362, 5.497], [3.291, 6.559, 13.003], [5.282, 1.443, 16.295], [8.717, 0.44, 6.198], [3.476, 9.358, 6.072], [0.119, 4.393, 5.914], [10.071, 3.192, 6.908], [9.528, 2.705, 11.343], [9.642, 1.796, 6.196], [0.574, 0.648, 8.696], [2.791, 7.782, 12.089], [3.347, 10.325, 11.83], [9.208, 6.371, 13.978], [8.234, 5.179, 7.81], [8.486, 8.829, 12.587], [5.866, 0.78, 7.699], [6.585, 5.974, 22.008], [4.485, 4.609, 17.616], [4.836, 7.088, 21.716], [4.96, 10.304, 19.358], [6.584, 4.601, 23.48], [4.64, 4.039, 19.546], [1.338, 3.311, 23.108], [10.134, 1.538, 20.014], [3.087, 4.602, 23.478], [8.376, 8.986, 18.484], [8.336, 8.561, 23.103], [9.235, 2.692, 16.406], [1.339, 9.816, 21.521], [1.739, 2.443, 17.751], [6.528, 4.806, 17.145], [7.816, 6.481, 17.539], [3.085, 5.974, 22.005], [3.086, 9.851, 23.479], [10.086, 0.728, 22.003], [10.086, 4.604, 23.48], [3.086, 2.161, 23.534], [6.586, 7.411, 23.532], [9.899, 9.719, 17.292], [1.338, 4.565, 21.524], [9.31, 6.591, 16.066], [5.854, 5.33, 15.032], [0.398, 2.986, 15.402], [2.582, 6.679, 17.405], [5.93, 8.454, 19.181], [8.334, 4.566, 21.525], [8.336, 3.31, 23.107], [4.165, 9.323, 17.713], [10.086, 2.163, 23.532], [3.085, 7.41, 23.53], [4.836, 1.839, 21.717], [10.086, 7.414, 23.531], [9.865, 2.709, 12.912], [2.012, 2.074, 13.5], [8.275, 4.427, 16.048], [8.334, 9.815, 21.519], [8.735, 1.009, 17.635], [6.716, 3.484, 18.675], [0.759, 0.099, 15.881], [3.072, 3.028, 19.914], [8.336, 7.09, 21.716], [0.944, 9.86, 18.56], [6.525, 5.976, 19.866], [8.3, 2.06, 19.325], [3.05, 0.285, 19.853], [6.638, 0.845, 19.879], [0.395, 1.198, 14.129], [6.586, 0.725, 22.007], [1.169, 4.89, 18.703], [3.542, 5.8, 19.848], [10.085, 9.854, 23.473], [1.337, 8.561, 23.104], [4.836, 9.812, 21.522], [1.338, 1.842, 21.717], [8.006, 7.29, 19.482], [1.132, 6.906, 18.857], [4.837, 4.563, 21.522], [6.587, 2.161, 23.533], [6.587, 9.852, 23.478], [4.837, 8.558, 23.106], [8.742, 8.702, 15.783], [8.336, 1.842, 21.716], [3.086, 0.725, 22.008], [4.122, 7.294, 18.543], [1.336, 7.091, 21.715], [1.082, 3.016, 19.515], [10.085, 5.976, 22.008], [4.837, 3.31, 23.105], [10.462, 7.633, 17.38], [9.868, 6.586, 19.88], [0.458, 5.535, 15.779], [9.531, 3.343, 18.333], [2.538, 0.459, 17.264], [6.367, 0.266, 15.971], [8.893, 1.232, 14.924], [6.663, 8.792, 16.993], [1.897, 9.629, 19.855], [0.361, 4.569, 13.784], [9.198, 4.293, 11.052], [5.895, 2.931, 15.839], [2.561, 8.17, 19.615], [3.938, 1.369, 13.114], [5.609, 3.863, 14.602], [5.331, 6.94, 16.816], [7.559, 10.166, 14.182], [2.168, 4.553, 16.837], [4.787, 1.369, 17.851]]}, "structure_after_r2SCAN": {"cell_angstrom": [10.5, 10.5, 29.0], "elements": "O O Si O O O O O O Si Si Si Si O O Si O Si O O O Si Si O O Si O O Si O O O O Si O Si Si O O Si O O O O O O O O Si O O O Si O O O O Si Si Si Si O Si Si O O O O O Si O O Hf O O Hf O Hf Hf O O O Hf Hf O O Hf O Hf O Hf O O O Hf O Hf O O O O O Hf O O O O O O O O O O O O O O O O Hf O O Hf Hf O O O Hf O O Hf Hf O O O Hf O O Hf Hf O Hf Hf Hf O O O O Gd O O Gd Be Gd O O O Gd Be O Gd Gd O", "tags": "1100100101001000111011101110101010011110011010010110010101100001001110102121212121212111222222121111122122221112111121111112112222112222122121221111111111111111111", "positions_angstrom": [[3.942, 1.362, 15.3], [4.282, 8.548, 10.064], [0.344, 5.976, 6.393], [9.718, 9.804, 5.582], [3.974, 3.963, 10.723], [4.152, 6.838, 8.08], [7.251, 0.693, 5.466], [7.78, 5.677, 9.249], [0.529, 8.757, 7.7], [6.735, 1.167, 10.921], [0.458, 9.596, 9.072], [3.5, 6.407, 6.653], [5.356, 7.047, 15.053], [6.832, 5.11, 6.943], [0.654, 3.058, 8.125], [5.507, 4.121, 6.811], [6.918, 10.386, 9.94], [9.873, 9.258, 11.707], [7.773, 6.568, 11.657], [6.113, 8.684, 8.086], [2.871, 2.185, 9.244], [7.791, 5.237, 10.78], [8.778, 7.341, 12.609], [4.323, 5.068, 6.196], [-0.07, 10.442, 12.606], [3.024, 9.029, 10.999], [4.624, 6.062, 12.176], [5.189, 3.599, 8.32], [1.224, 2.046, 9.214], [5.562, 2.706, 5.94], [6.329, 8.268, 14.667], [8.28, 10.356, 7.669], [5.385, 1.91, 10.34], [6.818, 10.139, 8.352], [4.544, 0.043, 5.55], [4.346, 2.888, 9.548], [5.005, 4.547, 11.838], [6.428, 0.841, 12.469], [9.696, 9.448, 10.105], [5.759, 1.071, 6.103], [3.595, 9.379, 7.7], [3.876, 7.134, 14.408], [6.49, 4.408, 11.197], [9.48, 6.137, 7.323], [5.014, 3.621, 13.188], [8.721, 3.647, 7.673], [3.735, 7.748, 5.691], [1.702, 9.141, 10.029], [0.486, 8.895, 6.066], [0.403, 2.423, 10.561], [10.275, 7.665, 11.972], [1.92, 6.02, 6.871], [4.563, 8.34, 8.504], [8.175, 1.974, 10.809], [1.916, 9.595, 5.621], [2.24, 5.454, 13.216], [0.292, 7.362, 5.497], [3.29, 6.632, 12.958], [5.275, 1.669, 16.196], [8.717, 0.44, 6.198], [3.476, 9.358, 6.072], [0.119, 4.393, 5.914], [10.071, 3.192, 6.908], [9.495, 2.799, 11.282], [9.642, 1.796, 6.196], [0.574, 0.648, 8.696], [2.724, 7.854, 12.085], [3.369, 10.382, 11.739], [9.012, 6.515, 13.951], [8.234, 5.179, 7.81], [8.363, 8.938, 12.469], [5.866, 0.78, 7.699], [6.539, 6.175, 21.803], [4.504, 4.808, 17.473], [4.79, 7.288, 21.512], [4.929, 10.488, 19.213], [6.538, 4.802, 23.275], [4.591, 4.188, 19.369], [1.292, 3.511, 22.903], [10.106, 1.711, 19.85], [3.041, 4.802, 23.274], [8.396, 9.165, 18.331], [8.291, 8.761, 22.899], [9.44, 2.898, 16.383], [1.293, 10.016, 21.316], [1.516, 2.636, 17.561], [6.576, 4.965, 17.065], [7.841, 6.672, 17.397], [3.039, 6.175, 21.801], [3.04, 10.052, 23.275], [10.04, 0.928, 21.799], [10.04, 4.804, 23.276], [3.04, 2.361, 23.33], [6.54, 7.611, 23.328], [9.917, 9.901, 17.176], [1.292, 4.766, 21.319], [9.322, 6.83, 15.981], [5.95, 5.515, 14.925], [0.497, 3.213, 15.184], [2.615, 6.906, 17.295], [5.96, 8.656, 19.08], [8.288, 4.766, 21.32], [8.291, 3.511, 22.903], [4.23, 9.502, 17.57], [10.04, 2.363, 23.327], [3.039, 7.611, 23.326], [4.79, 2.04, 21.513], [10.04, 7.614, 23.327], [9.813, 2.796, 12.845], [2.011, 2.103, 13.264], [8.31, 4.504, 16.016], [8.289, 10.016, 21.315], [8.792, 1.224, 17.53], [6.683, 3.641, 18.579], [0.758, 0.281, 15.765], [2.994, 3.216, 19.66], [8.29, 7.291, 21.512], [0.937, 10.01, 18.443], [6.444, 6.18, 19.631], [8.263, 2.238, 19.198], [3.023, 0.494, 19.668], [6.608, 1.023, 19.706], [0.407, 1.374, 14.029], [6.54, 0.925, 21.802], [1.138, 5.122, 18.505], [3.464, 5.963, 19.681], [10.04, 10.054, 23.269], [1.291, 8.761, 22.899], [4.79, 10.013, 21.318], [1.292, 2.043, 21.512], [7.982, 7.494, 19.317], [1.179, 7.121, 18.732], [4.791, 4.764, 21.317], [6.541, 2.361, 23.329], [6.541, 10.052, 23.274], [4.791, 8.759, 22.901], [8.784, 8.9, 15.658], [8.29, 2.042, 21.511], [3.04, 0.926, 21.803], [4.18, 7.446, 18.459], [1.29, 7.291, 21.51], [0.993, 3.263, 19.357], [10.039, 6.176, 21.803], [4.791, 3.51, 22.901], [10.51, 7.845, 17.245], [9.86, 6.803, 19.707], [0.431, 5.762, 15.608], [9.491, 3.598, 18.327], [2.526, 0.667, 17.153], [6.364, 0.509, 15.838], [8.962, 1.479, 14.922], [6.628, 9.029, 16.872], [1.902, 9.814, 19.709], [0.253, 4.804, 13.612], [9.163, 4.404, 11.046], [5.873, 3.148, 15.766], [2.632, 8.376, 19.498], [3.976, 1.469, 13.017], [5.639, 4.056, 14.532], [5.353, 7.113, 16.718], [7.671, 10.409, 14.117], [2.186, 4.777, 16.635], [4.773, 1.579, 17.748]]}, "run_times": ["melt and quench of 2 cells with the learned potential PET-MAD, 64 runs (163 atoms): 2,070 to 7,181 s each on 4 vCPUs (AMD EPYC, Intel Xeon).", "r²SCAN relaxation in VASP, 127 runs (163 atoms): 736 to 7,932 s each on 16 vCPUs (AMD EPYC, Intel Xeon).", "HSE06 single point in VASP, 4 runs (163 atoms): 1,262 to 3,246 s each on 16 vCPUs (AMD EPYC)."]}